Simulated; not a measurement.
{"formula": "SrGaAlS4", "space_group": "P4/nbm", "property": "point defect", "of": {"defect": "N on S's site"}, "method": {"name": "r²SCAN supercell at one k-point, searched from several starting structures in PBEsol, corrected for its size, and set against HSE06's band edges", "program": "VASP 6.6.1, with our DFT code for the band edges and the permittivity, and pydefect 0.10.1 for the correction", "known_error": "Twenty-four acceptors' levels were 0.26 eV from measured ones on average, and mostly too deep; formation energies were 0.5 eV off for Schottky and Frenkel pairs, nearly all in halides, and a like calculation of neutral oxygen vacancies was 0.8 eV off."}, "notes": ["Charges from +3 to −1 were calculated, in a supercell of 56 atoms whose images lie 11.9 Å apart. There, at one mean-value k-point, away from Γ, VASP relaxed 18 defect structures with PBEsol, and then, with r²SCAN, the best at each charge that the defect held. A relaxation stops, often at its first step in the second functional, once it is predicted to gain under 4 meV more in the first or 8 meV in the second, and that gain is counted. One that runs out of steps may have up to 50 meV left. The size correction (after Kumagai and Oba) uses a static permittivity of 7.9 to 9.5 by axis.", "N₂ is taken as no richer than at 1000 K and 1 bar, and all else is at 0 K.", "The remaining notes are on the crystal's structure and ground state.", "The gap in r²SCAN is typically 20 to 30% too narrow, by our tests."], "caution": "Some of these results are doubtful; see the notes after them.", "structure": {"origin_choice": 2, "cell": {"a": 7.487, "c": 5.948}, "sites": [["Sr", "2a", 0.25, 0.25, 0], ["Ga", "2d", 0.75, 0.25, 0.5], ["Al", "2c", 0.75, 0.25, 0], ["S", "8m", 0.0873, 0.9127, 0.2445]], "relaxed_in": "r²SCAN", "starting_structure": "a calculated one, made by putting other elements into a structure from the Materials Project or the Crystallography Open Database and relaxing it with the learned potential PET-OMat"}, "values": {"host_band_gap_eV": 3.74, "stable_charges": null, "transition_levels": [{"charges": "+2/0", "above_valence_band_eV": null, "below_conduction_band_eV": null}, {"charges": "0/-1", "above_valence_band_eV": 1.42, "below_conduction_band_eV": 2.32}], "formation_energy_with_fermi_level_at_valence_band_top_eV": {"+3": null, "+2": null, "+1": null, "0": 3.39, "-1": 4.81}, "formation_energy_with_fermi_level_in_mid_gap_eV": 2.94, "growth_for_these_energies": {"favours_the_defect": "most", "chemical_potentials_from_elements_at_0_K_eV": {"N": -1.03, "S": -0.84}, "in_equilibrium_with": ["the phases into which the crystal would decompose, in its place", "N₂ gas at 1000 K and 1 bar", "solid SrAl₂S₄ from the Materials Project", "solid AlN from the Materials Project", "solid SrS from the Materials Project"]}, "unpaired_electrons": {"+2": null, "0": 1, "-1": 0}, "capture_of_a_carrier": {"charge_before": 0, "captures": "electron", "zero_phonon_line_eV": 2.32, "relaxation_energy_eV": 1.04, "mean_phonon_energy_meV": 33, "huang_rhys_factor": 31.7, "classical_barrier_to_nonradiative_capture_eV": 0.4, "emission_peak_if_radiative_eV": 1.28, "emission_width_at_300_K_eV": 0.58}}, "ground_state": {"method": "r²SCAN", "program": "our DFT code", "energy_above_hull_meV_per_atom": 21, "magnetic_order": "none"}, "notes_on_the_results": {"notes": ["Aligned by the mean electrostatic potential, HSE06's valence-band top lies 0.42 eV below r²SCAN's, and its conduction-band bottom 0.22 eV above r²SCAN's, whose gap is 3.11 eV with the supercell's settings. Unless it is said below, a deep level stays put while those edges move, so its depth changes by that edge's shift.", "A charge between +2 and 0 may be stable too.", "At a charge of −1, it has 1 Al at 1.83 Å, 1 Ga at 1.90 Å and 2 Sr at 2.63 Å, where S had 1 Al at 2.25 Å, 1 Ga at 2.30 Å and 2 Sr at 3.16 Å, and lies 0.4 Å off the site. At a charge of 0, with one unpaired electron and 81% of the atoms' spin on one N, it has 1 Al at 1.87 Å, 1 Ga at 1.93 Å and 1 Sr at 2.72 Å, where S had 1 Al at 2.25 Å, 1 Ga at 2.30 Å and 2 Sr at 3.16 Å (of which 1 Sr is now 3.74 Å away), and lies 0.6 Å off the site. At a charge of +2, with one unpaired electron and 93% of the atoms' spin on one N and one S, it has 1 S at 1.67 Å, 1 Al at 1.86 Å and 1 Ga at 1.94 Å, where S had 1 Al at 2.25 Å, 1 Ga at 2.30 Å and 2 Sr at 3.16 Å (of which 2 Sr are now 4.03 Å away), and lies 1.3 Å off the site, and one Ga atom has moved 1.3 Å off its site.", "At a charge of +1 it or the atoms near it can rearrange, but the best such structure that was found didn't come out stable: it has 1 Al at 1.77 Å, 1 Ga at 1.80 Å and 1 S at 1.89 Å, where S had 1 Al at 2.25 Å, 1 Ga at 2.30 Å and 2 Sr at 3.16 Å (of which 2 Sr are now 3.83 to 4.06 Å away), and lies 1.4 Å off the site.", "These energies put the crystal 21 meV per atom above its competing phases of other formulas, which is within the functional's error, so it is taken as level with them, which narrows the chemical potentials' range or fixes them.", "At a charge of 0 the defect can capture an electron from the conduction-band bottom, which frees 2.32 eV. The atoms then move, by 7.9 amu^½ Å in mass-weighted distance, and give 1.04 eV to phonons, so the emission peaks at 1.28 eV. Of that relaxation, 0.23 eV is the correction for the cell's size, mostly for the ions' polarisation beyond it. The motion and its forces are only those within the cell. By the forces that set off that motion, the phonons' mean energy is 33 meV, and so the Huang–Rhys factor is 32. That makes the band 0.43 eV wide at half its height in the cold, and 0.58 eV at 300 K. The two states' parabolas cross 0.40 eV up, which is the classical barrier to capture without light. Any error in HSE06's gap passes into these energies. Stiff modes rule the phonons' mean energy, so the Huang–Rhys factor is a lower bound. In our tests in GaN, this method's emission peaks were 0.15 to 0.9 eV too low.", "Where this defect's charge is +3 or +2, an atom has left its site, or a carrier lies some way off, so the defect has no clear centre. The size correction's point charge is then put at whichever of several places, among the defect's parts, makes the correction largest. One point charge describes so extended a defect only roughly, so those energies and their levels are less sure.", "The size correction reaches 1.7 eV, so the energy at a charge of +3 is less sure. Only the nearest neighbours are listed, so longer bonds may be left out. HSE06 often makes so wide a gap too narrow, by a few tenths of an eV or, in the widest, by over 2 eV, so levels may lie further from one edge or both than is given, and one just inside the true gap may be missed. The edges' error also passes into the formation energies of charged states, and of those with a shallow or localised carrier.", "With two or more holes, this defect may have a lower structure than the search found, since the atoms around it can then bond or move in more ways than were tried. So the values that this is likeliest to change aren't given, and the others are for the structures that were found."]}, "run_times": {"this_property": ["Our DFT code, r²SCAN single point (14 atoms, 36 k-points): 10 s on 4 vCPUs (AMD EPYC).", "Our DFT code, HSE06 single point with band energies (14 atoms, 16 k-points, bands at 2 k-points): 41 s on 16 vCPUs (AMD EPYC).", "Our DFT code, r²SCAN single point with band energies (14 atoms, 54 k-points, bands at 4 k-points): 9 s on 4 vCPUs (AMD EPYC).", "Our DFT code, r²SCAN DFPT Γ-point phonons, permittivity and Born charges with their ground state (14 atoms, 36 k-points, further k-points of its own for the field's response): 23 s on 16 vCPUs (AMD EPYC).", "pydefect, finite-size charge corrections, 21 runs: 2 to 3 s each on 4 vCPUs (Intel Xeon), summing to 46 s.", "Its runs, timed or not, include those on the perfect crystal, and any on an element, but not those behind its hull of competing phases."]}}